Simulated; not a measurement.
{"formula": "AlSiO3", "space_group": "P-31m", "property": "point defect", "of": {"defect": "Al vacancy"}, "method": {"name": "r²SCAN supercell at one k-point, searched from several starting structures in PBEsol, corrected for its size, and set against HSE06's band edges", "program": "VASP 6.6.1, with our DFT code for the band edges and the permittivity, and pydefect 0.10.1 for the correction"}, "notes": ["Charges from +3 to −3 were calculated, in a supercell of 80 atoms whose images lie 9.9 Å apart. There, at one mean-value k-point, away from Γ, VASP relaxed 31 defect structures with PBEsol, and then, with r²SCAN, the best at each charge that the defect held. A relaxation stops, often at its first step in the second functional, once it is predicted to gain under 4 meV more in the first or 8 meV in the second, and that gain is counted. One that runs out of steps may have up to 50 meV left. The size correction (after Kumagai and Oba) uses a static permittivity of 6.7 to 6.8 by axis.", "Two or more of the vacancy's holes can bond the anions around it in many ways, and the search began from few of those. In our tests on cations' vacancies a wider one lowered some states by over 1 eV, and changed the stable charges of 25 of 38, mostly by adding a positive one low in the gap. So at the charges that hold that many holes the energy may be too high, and a stable charge or a level may be missing or wrong. Whether a charge more positive than −2 is stable isn't known, since that turns on an energy that this method can't give.", "The remaining notes are on the crystal's structure and ground state.", "The gap in r²SCAN is typically 20 to 30% too narrow, by our tests."], "caution": "Some of these results are doubtful; see the notes after them.", "values": {"host_band_gap_eV": 6.81, "stable_charges": null, "transition_levels": [{"charges": "-2/-3", "above_valence_band_eV": null, "below_conduction_band_eV": null}], "formation_energy_with_fermi_level_at_valence_band_top_eV": {"-2": null, "-3": 14.97}, "formation_energy_with_fermi_level_in_mid_gap_eV": 4.75, "growth_for_these_energies": {"favours_the_defect": "most", "chemical_potentials_from_elements_at_0_K_eV": {"Al": -1.5}, "in_equilibrium_with": ["the phases into which the crystal would decompose, in its place", "elemental Si", "solid SiO₂ from the Materials Project", "solid Al₂SiO₅ from the Materials Project"]}}, "structure": {"cell": {"a": 4.712, "c": 5.587}, "sites": [["Al", "2c", "1/3", "2/3", 0], ["Si", "2e", 0, 0, 0.292], ["O", "6k", 0.33, 0, 0.1871]], "relaxed_in": "r²SCAN", "starting_structure": "a calculated one from the Alexandria database"}, "ground_state": {"method": "r²SCAN", "program": "our DFT code", "energy_above_hull_meV_per_atom": 82, "magnetic_order": "none"}, "notes_on_the_results": {"notes": ["Aligned by the mean electrostatic potential, HSE06's valence-band top lies 0.67 eV below r²SCAN's, and its conduction-band bottom 0.25 eV above r²SCAN's, whose gap is 5.90 eV with the supercell's settings. Unless it is said below, a deep level stays put while those edges move, so its depth changes by that edge's shift.", "The level (−2/−3) isn't settled: at a charge of −2, the search for a trapped hole found only one that has at most a quarter of its orbital on any one atom, and whose depth this method can't give. Such a carrier can still be a small polaron that one atom shares with its neighbours. By r²SCAN or r²SCAN+rVV10, with the self-interaction taken out, most that we examined had over two thirds of their orbital on seven atoms. Whatever that state's energy, the charges −1 and −3 cross 2.00 eV above the valence-band top and 4.81 eV below the conduction-band bottom.", "At a charge of +1, one O atom nearby moves 1.8 Å away from the site, and then has 2 Si at 1.57 to 1.63 Å, while 3 other O atoms move 1.0 to 1.8 Å, and 8 atoms have between them formed 4 O–Si bonds of 1.62 to 1.76 Å. At a charge of +2, with one unpaired electron and 68% of the atoms' spin on three O and two Si, one O atom nearby moves 1.8 Å away from the site, and then has 2 Si at 1.57 to 1.63 Å, while 3 other O atoms move 1.0 to 1.8 Å, and 8 atoms have between them formed 4 O–Si bonds of 1.61 to 1.76 Å. At a charge of −3, its 6 nearest O (at first 1.89 Å away) move about 0.2 Å outwards.", "These energies put the crystal 82 meV per atom above its competing phases of other formulas, so it is taken as level with them, which narrows the chemical potentials' range or fixes them.", "These further numbers aren't settled. A state at a charge of −2 isn't counted, since a carrier might trap itself more deeply. If it is counted, then by r²SCAN's own states, at +3, +2, +1, 0, −1, −2 and −3, the metastable (−2/−3) lies 1.17 eV above the valence-band top, and (+1/−3) lies 2.72 eV above the valence-band top. A carrier in a wide orbital is counted from its band edge there, and moves with it from r²SCAN to HSE06. The energy of a hole in a wide orbital depends on the cell. At its one k-point, the perfect crystal's highest filled level lies 0.44 eV below the valence-band top. At a charge of −2 the search for a trapped hole found one that is bound by 2.62 eV, but only 20% of it lies on its leading atom. The distortion that traps the hole costs 1.58 eV, so that its light would peak at 2.62 eV.", "These numbers aren't settled, and are only for information. The charges that came out stable are +2, +1 and −3. With the Fermi level at the valence-band top, the formation energy came out at 6.41 eV at a charge of +3, 4.05 eV at +2, 4.10 eV at +1, 7.71 eV at 0, 10.96 eV at −1 and 14.72 eV or less at −2. A bound isn't a run's energy, but that of the next charge with a weakly bound carrier added. Counted from the valence-band top, the runs put the level (+2/+1) at 0.05 eV and the level (+1/−3) at 2.72 eV.", "O₂ is taken as no richer than at 1000 K and 1 bar, and all else is at 0 K. With the Fermi level less than 1.82 eV below the conduction-band bottom its energy is below zero, so it would form until it had pushed the Fermi level back. No growth is in equilibrium with so unstable a crystal. Its own atoms' chemical potentials are on average 0.08 eV higher than those that are used, and one element's may be many times that, which would shift the formation energies, but not the levels.", "The size correction reaches 3.2 eV, so the energy at a charge of −3 is less sure. Only the nearest neighbours are listed, so longer bonds may be left out. HSE06 often makes so wide a gap too narrow, by a few tenths of an eV or, in the widest, by over 2 eV, so levels may lie further from one edge or both than is given, and one just inside the true gap may be missed. The edges' error also passes into the formation energies of charged states, and of those with a shallow or localised carrier."], "on_the_method": {"known_error": "This sort of defect wasn't checked systematically, but donors' levels deeper than 0.1 eV were 0.4 eV from measured ones on average, and anion vacancies' 0.6 eV; formation energies were 0.5 eV off for Schottky and Frenkel pairs, nearly all in halides, and a like calculation of neutral oxygen vacancies was 0.8 eV off."}}, "run_times": {"this_property": ["Our DFT code, r²SCAN single point (10 atoms, 100 k-points): 5 s on 4 vCPUs (AMD EPYC).", "Our DFT code, HSE06 single point with band energies (10 atoms, 4×4×4 k-mesh, bands at 5 k-points): 12 s on 16 vCPUs (AMD EPYC).", "Our DFT code, r²SCAN single point with band energies (10 atoms, 6×6×6 k-mesh, bands at 4 k-points): 6 s on 4 vCPUs (AMD EPYC).", "Our DFT code, r²SCAN DFPT Γ-point phonons, permittivity and Born charges with their ground state (10 atoms, 100 k-points, further k-points of its own for the field's response): 13 s on 16 vCPUs (AMD EPYC).", "pydefect, finite-size charge corrections, 50 runs: 2 to 5 s each on 4 vCPUs (AMD EPYC), summing to 2.7 min.", "Its runs, timed or not, include those on the perfect crystal, and any on an element, but not those behind its hull of competing phases."]}}